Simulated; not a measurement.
{"property": "binding energies and charge levels of a defect pair", "host": "silicon", "formula": "Si", "space_group": "Fd-3m", "defect": "In on a site of Si next to an interstitial F", "symbol": "In_Si–F_i", "method": "The defects' values and the gaps are calculated by DFT, and not measured. The main ones are the hybrid HSE06's, with r²SCAN's beside them where those were obtained. The program is the DFT code, a plane-wave PAW code, at 420 eV, with one mean-value k-point in each supercell. In every functional the cell is held at r²SCAN's lattice, and the host's sites and the distances between them are r²SCAN's. At each charge r²SCAN relaxed many starts in the small cell (sites, bonds made or broken, spins and random moves), and the best of those in the main cell. HSE06 then relaxed the best few at the charges that might be stable, with further starts where a carrier might settle on one atom. In the main cell the lowest states' energies add r²SCAN's change from that k-point to a 2×2×2 mesh. Charged cells have Kumagai and Oba's correction (Phys. Rev. B 89, 195205), by our own code, with the static permittivity. Band edges are the perfect crystal's in the same functional, a hybrid's from a coarse mesh plus r²SCAN's change to a fine one, and they aren't shifted to the measured gap. As a check of the size, r²SCAN's lowest structures were relaxed again in the large cell. There is no spin–orbit coupling, dispersion term or vibrational energy. Each run's spin is collinear and fixed. Open shells with no net spin were tried only on dangling bonds in a covalent crystal, or where some moments had turned over by themselves. Holes on separate anions were mostly tried only with parallel spins, so their net spin is undecided.", "known_error": "Against 60 measured levels of pairs, most of them in Si and none a deep one in an oxide, this method's HSE06 missed by 0.09 eV on average and by at most 0.42, so close levels or spins may be in the wrong order, and 14 of the 60 came out metastable or at or beyond a band's edge. Against 18 measured binding energies HSE06 missed by 0.21 eV on average and by at most 0.74, nearly always binding too strongly. Other functionals' values weren't checked against measurements. Levels in wide-gap oxides and nitrides are probably less sure, since they move with the share of exact exchange. The large cell moved about 95% of r²SCAN's levels and bindings by 0.09 eV or less, though it tends to move a layered host's further. Searching 61 defects again, with three times the random moves, found a lower state in HSE06 for 5 of them, by 0.2 to 0.5 eV, and at 7 of 183 stable charges.", "definitions": "The two parts are nearest neighbours of their kinds of site, and an interstitial lies beside its partner or on an atom beside it. A binding energy is the separate parts' energy less the pair's, so it's positive where they attract. At a fixed charge the parts share it in the cheapest way that their counted states allow, which may leave a hole (h⁺) or an electron (e⁻) to the crystal. At a given Fermi level each has its own stable charge, and electrons come and go at that level. A neutral defect is the lowest of its neutral state and its charged ones with their carriers given to the crystal, at the band's edge or self-trapped. Each charge has the lowest sites, shape and spin that were found for it, so a level may join states on unlike sites. Levels are thermodynamic. Stable charges, structures and unlabelled values are HSE06's. A level at or just beyond an edge is of a localised state, and may lie inside the real gap, above all where HSE06's is too narrow. Another functional's values are for the same charges, from its own valence band, and may lie outside its own gap. They're left out where no such state was obtained in it, or its lowest isn't counted. A state isn't counted if a carrier has over 30% of its weight spread on the far half of the atoms, so shallow, hydrogen-like levels are missing, and such a donor or acceptor shows as charged across the gap. Nor is one in which the host breaks down at an extreme charge, by joining its anions with more holes than the parts bring or by further atoms leaving their sites, though most that have a milder charge's shape do count, as do most pairs with v_O at +2. Such states weren't searched in full. A state's energy is its cell's less the perfect cell's, with its electrons exchanged at the valence band's top and no reservoir for its atoms. Its nearest atoms are in Å from its middle. An atom's moment is the spin in its share of the cell, which can be a neighbour's dangling bond's. A small v is a vacancy.", "notes_with_values_in_HSE06_unless_they_name_another_method": [], "band_gap_eV": {"HSE06": 1.14, "r2SCAN": 0.77}, "binding_energies": {"at_fixed_charge": [{"reaction": "In_Si(-1) + F_i(+1) → In_Si–F_i(0)", "binding_eV": {"HSE06": 0.78, "r2SCAN": 0.83, "r2SCAN_in_the_large_cell": 0.83}}], "by_fermi_level_in_HSE06": [{"fermi_level": "the valence band's top", "reaction": "In_Si(0) + F_i(+1) + e⁻ → In_Si–F_i(0)", "binding_eV": {"HSE06": 0.64}}, {"fermi_level": "mid-gap", "reaction": "In_Si(-1) + F_i(+1) → In_Si–F_i(0)", "binding_eV": {"HSE06": 0.78}}, {"fermi_level": "the conduction band's bottom", "reaction": "In_Si(-1) + F_i(-1) → In_Si–F_i(0) + 2 e⁻", "binding_eV": {"HSE06": 0.1}}], "between_neutral_defects_in_HSE06": {"binding_eV": {"HSE06": 1.79}, "with_their_carriers_in_the_crystal": ["F_i(+1)"]}}, "stable_charges_in_HSE06": [0], "charge_transition_levels": [], "parts_alone": {"In_Si": {"stable_charges_in_HSE06": [0, -1], "charge_transition_levels": [{"transition": "(0/-1)", "above_valence_band_eV": {"HSE06": 0.14}, "below_conduction_band_in_HSE06_eV": 1.01}]}, "F_i": {"stable_charges_in_HSE06": [1, -1], "charge_transition_levels": [{"transition": "(+1/-1)", "above_valence_band_eV": {"HSE06": 0.8, "r2SCAN": 0.55, "r2SCAN_in_the_large_cell": 0.56}, "below_conduction_band_in_HSE06_eV": 0.34}]}}, "states": [{"method": "HSE06, with r²SCAN's change to the finer mesh in its energy", "charge": 0, "stable_for_fermi_levels_eV": [0.0, 1.14], "net_spin_μB": 0, "structure": "One In lies 0.82 Å from a 4-fold site of Si, with 1 F at 2.17 Å and 3 Si at 2.48 to 2.50 Å. One F lies between the sites, with 1 Si at 1.64 Å and 1 In at 2.17 Å. Those two atoms are 2.17 Å apart.", "energy_eV": {"HSE06": -5771.784}, "of_which_Kumagai_Oba_correction_eV": 0, "nearest_atoms": ["In 0.49 -0.54 -0.80", "F -0.49 0.54 0.80", "Si -1.61 1.58 1.41", "Si -1.49 -1.60 -1.84", "Si 1.57 1.44 -1.85", "Si 1.60 -1.64 1.15", "Si 0.01 2.80 2.56", "Si -2.83 -0.05 2.54", "Si -2.72 2.69 -0.31"], "next_state_found": {"method": "HSE06", "higher_by_eV": {"HSE06": 0.53}, "net_spin_μB": 0, "structure": "One F lies between the sites, with 2 Si at 1.74 to 1.78 Å. One In lies on a 4-fold site of Si, with 4 Si at 2.49 to 2.52 Å. Those two atoms are 3.45 Å apart. Of the host's other atoms, these have drawn apart: Si–Si from 2.36 to 3.44 Å."}}, {"method": "HSE06, with r²SCAN's change to the finer mesh in its energy", "charge": -1, "stable_for_fermi_levels_eV": null, "net_spin_μB": 1, "structure": "One In lies on a 4-fold site of Si, with 4 Si at 2.52 to 2.60 Å and 1 F at 2.81 Å. One F lies between the sites, with 1 Si at 1.87 Å. Those two atoms are 2.81 Å apart. Its largest moments, in μB, are 0.19 on Si and 0.12 on In.", "energy_eV": {"HSE06": -5769.534}, "of_which_Kumagai_Oba_correction_eV": 0.055}, {"method": "HSE06, with r²SCAN's change to the finer mesh in its energy", "charge": -2, "stable_for_fermi_levels_eV": null, "net_spin_μB": 0, "structure": "One In lies on a 4-fold site of Si, with 4 Si at 2.52 to 2.54 Å and 1 F at 2.93 Å. One F lies between the sites, with 1 Si at 1.84 Å. Those two atoms are 2.93 Å apart.", "energy_eV": {"HSE06": -5769.082}, "of_which_Kumagai_Oba_correction_eV": 0.294}], "search": {"charges_tried": [-4, -3, -2, -1, 0, 1, 2], "r2SCAN_relaxations_in_the_small_cell": 367, "r2SCAN_relaxations_in_the_main_cell": 26, "HSE06_relaxations": 5}, "host_crystal": {"lattice": "relaxed in r²SCAN", "primitive_cell_Å": ["0.0000 2.7221 -2.7221", "-2.7221 -2.7221 0.0000", "0.0000 2.7221 2.7221"], "atoms_Å": ["Si -2.0415 0.6805 -2.0416", "Si -0.6805 2.0416 2.0416"], "static_permittivity_in_r2SCAN_xx_yy_zz": [11.7, 11.7, 11.7], "supercells": {"small": {"atoms": 64, "nearest_image_Å": 10.9}, "main": {"atoms": 216, "nearest_image_Å": 16.3, "matrix": [[-3, -6, -3], [-3, 0, 3], [-3, 0, -3]], "k_point": [0.23, -0.23, -0.25]}, "large": {"atoms": 512, "nearest_image_Å": 21.8}}}, "run_times": ["search of many r²SCAN relaxations, four at a time, in the small cell, 11 runs (64 to 65 atoms): 554 to 952 s each on 16 vCPUs (AMD EPYC).", "r²SCAN relaxation, in the main cell, 27 runs: 70 to 357 s each on 8 vCPUs (AMD EPYC).", "HSE06 band edges, in the primitive cell (2 atoms): 7 s on 32 vCPUs (AMD EPYC).", "r²SCAN band edges, in the primitive cell, 2 runs (2 atoms): 6 to 14 s each on 32 vCPUs (AMD EPYC).", "HSE06 relaxation, in the main cell, 6 runs: 7 to 22 s each on one H100.", "r²SCAN single point, in the main cell on 2×2×2 k-points, 12 runs: 87 to 350 s each on 16 vCPUs (AMD EPYC).", "r²SCAN single point, in the main cell, 4 runs: 65 to 133 s each on 8 vCPUs (AMD EPYC).", "r²SCAN relaxation, in the large cell: 113 s on 32 vCPUs (AMD EPYC).", "r²SCAN relaxation, in the large cell, 2 runs: 8 to 9 s each on one H100."]}